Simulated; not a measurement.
{"formula": "BaNiO3", "space_group": "P6_3/mmc", "property": "orbital make-up of the electronic states", "method": {"name": "r²SCAN+U (U = 2.4 eV on Ni), with Löwdin's projections of the states", "program": "our DFT code", "known_error": "In our tests on eleven compounds of Cr to Ni, VASP's U, which acts on other orbitals than our DFT code's, gave the d states 1 to 9 points more of the valence edge, in one made the lowest empty state another band's, and moved the d states' centre up by up to 0.4 eV and the anion's p down by up to 0.6 in the five where those were compared, while another choice of orbitals often changes a share by 10 to 60% of itself."}, "notes": ["Our DFT code projects the states on free atoms' orbitals, made orthogonal by Löwdin's method, and our own script averages over energy, so counts and shares are approximate.", "A shell's centre is the mean energy of the middle 80% of its filled states, over all its element's atoms, and its marks are the means around their 10% and 90% points. Its count includes its share of the bonds, so a formally empty shell has one too.", "What a shell has below the lowest energy that is counted, as in the 2s bands of N, O and F, is left out, so its count can be short.", "Energies are from the valence-band top, and states are counted down to −12 eV, or −17 for Ba 5p. A shell may have gaps between its marks, so its centre is a mean and needn't be a level. Weight in a distant band can pull a mark far out, and the centre too.", "The U lowers the filled states of the shell that it acts on and raises the empty ones, so these figures depend on its size.", "The shares of the highest filled and the lowest empty state are means over any states that are degenerate with them. Those within 0.3 eV can differ, since a flatter band nearby can outweigh that state.", "The rest of the states lies in shells that aren't named, such as most elements' outer s, or in no orbital, as between the atoms. Most metals' empty p shells aren't projected on, so their neighbours' counts and shares take in part of that weight.", "The empty d shell of Ba is projected on for the shares, and not for the counts.", "The d shell of Ba is wide enough to take in part of the neighbours' states, so its weight in the filled states can be too high.", "These states are calculated without spin–orbit coupling, which would split Ba 5p.", "The remaining notes are on the crystal's structure and ground state.", "In a compound of low-spin Fe, Co or Ni without moments, the gap in r²SCAN+U can be too wide as well as too narrow."], "structure": {"cell": {"a": 5.65, "c": 4.779}, "sites": [["Ba", "2c", "1/3", "2/3", 0.25], ["Ni", "2a", 0, 0, 0], ["O", "6h", 0.8531, 0.7062, 0.25]], "relaxed_in": "r²SCAN+U (U = 2.4 eV on Ni)", "starting_structure": "a calculated one from the Materials Project"}, "values": {"filled_shells": {"Ba 5p": {"electrons_per_atom": 5.9, "centre_eV": -10.51, "lower_mark_eV": -10.8, "upper_mark_eV": -9.5}, "Ni 3d": {"electrons_per_atom": 8.0, "centre_eV": -3.62, "lower_mark_eV": -5.4, "upper_mark_eV": -1.1}, "O 2p": {"electrons_per_atom": 5.0, "centre_eV": -2.2, "lower_mark_eV": -4.9, "upper_mark_eV": -0.4}}, "shares_within_0.3_eV_of_the_valence_band_top_percent": {"O 2p": 82, "Ni 3d": 14, "Ba 5d": 1, "the rest": 3}, "shares_within_0.3_eV_of_the_conduction_band_bottom_percent": {"O 2p": 47, "Ni 3d": 45, "Ba 5d": 4, "the rest": 4}, "shares_of_the_highest_filled_state_percent": {"O 2p": 99, "the rest": 1}, "shares_of_the_lowest_empty_state_percent": {"Ni 3d": 47, "O 2p": 44, "Ba 5d": 4, "the rest": 6}}, "ground_state": {"method": "r²SCAN+U", "program": "our DFT code", "energy_above_hull_meV_per_atom": 0, "magnetic_order": "none"}, "notes_on_the_results": {"notes": ["The highest energy at which Ba 5p holds most of the states is −10.15 eV, and the next band begins 3.55 eV above that.", "The remaining notes are on the crystal's structure and ground state.", "The crystal's relaxation began in space group P6_3mc with 10 atoms in the primitive cell, and ended within 0.03 Å of the higher symmetry of space group P6_3/mmc."]}, "run_times": {"this_property": ["Our DFT code, r²SCAN+U single point with density of states, 2 runs (10 atoms, 150 k-points, 12×12×12 k-mesh for the density of states): 25 to 29 s each on 16 vCPUs (Intel Xeon).", "Of these, the runs added for the analysis of the shells used 7.7 vCPU-minutes.", "Of these, the runs added for the analysis of the band edges used 6.7 vCPU-minutes."]}}